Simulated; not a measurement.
{"formula": "RbAu3Ga2", "space_group": "Pnma", "property": "electric field gradients and quadrupole couplings", "method": {"name": "r²SCAN", "program": "dft", "known_error": "These runs use's own PAW data, which differ from the ground state's."}, "notes": ["The gradients are for atoms at rest. Vzz is the tensor's principal value of largest size. A coupling is the size of eQVzz/h, for the isotope's tabulated quadrupole moment Q (Stone, IAEA, INDC(NDS)-0833, 2021). A site's number counts its element's sites in the structure's order.", "Spin–orbit coupling is left out, which can move the gradients at and beside Au. In our tests it moved some heavy elements' by next to nothing, and Bi's in Bi₂Se₃ by over half."], "caution": "Some of these results are doubtful; see the notes after them.", "values": {"sites": {"Rb": {"Vzz_1e21_V_per_m2": -4.01, "asymmetry": 0.03, "isotope": "87Rb", "quadrupole_coupling_size_MHz": 13.0, "highest_NQR_line_MHz": 6.48}, "Au1": {"Vzz_1e21_V_per_m2": 31.3, "asymmetry": 0.66, "Vzz_axis": "at 87° to its shortest bond (to Ga)", "isotope": "197Au", "quadrupole_coupling_size_MHz": 413, "highest_NQR_line_MHz": 221}, "Au2": {"Vzz_1e21_V_per_m2": -18.7, "asymmetry": 0.95, "Vzz_axis": "at 35° to its shortest bond (to Ga)", "isotope": "197Au", "quadrupole_coupling_size_MHz": 247, "highest_NQR_line_MHz": 141}, "Au3": {"Vzz_1e21_V_per_m2": 25.8, "asymmetry": 0.43, "Vzz_axis": "at 89° to its shortest bond (to Ga)", "isotope": "197Au", "quadrupole_coupling_size_MHz": 341, "highest_NQR_line_MHz": 176}, "Ga": {"Vzz_1e21_V_per_m2": -3.21, "asymmetry": 0.68, "isotope": "69Ga", "quadrupole_coupling_size_MHz": 13.3, "highest_NQR_line_MHz": 7.13}}}, "structure": {"cell": {"a": 13.419, "b": 5.64, "c": 7.043}, "sites": [["Rb", "4c", 0.0727, 0.25, 0.0992], ["Au", "4c", 0.2853, 0.25, 0.3905], ["Au", "4c", 0.29, 0.25, 0.7991], ["Au", "4c", 0.4952, 0.25, 0.923], ["Ga", "8d", 0.1541, 0.5026, 0.6033]], "relaxed_in": "r²SCAN", "starting_structure": "a measured one from the Crystallography Open Database"}, "ground_state": {"method": "r²SCAN", "program": "dft", "energy_above_hull_meV_per_atom": 0, "magnetic_order": "none"}, "notes_on_the_results": {"notes": ["By Löwdin's projections in the DFT code, Au1's d orbitals hold 9.68 electrons, and dxy + dx²−y² − (dxz + dyz)/2 − dz² is −0.13, with z along the axis of Vzz; Au2's d orbitals hold 9.69 electrons, and dxy + dx²−y² − (dxz + dyz)/2 − dz² is +0.10, with z along the axis of Vzz; Au3's d orbitals hold 9.68 electrons, and dxy + dx²−y² − (dxz + dyz)/2 − dz² is −0.12, with z along the axis of Vzz. These counts move charge from anions to cations, so they compare only between sites with like neighbours, and to about 0.03 electron. A positive imbalance makes Vzz more positive, but uneven p orbitals, which aren't counted, often outweigh it.", "The gradient at Au1, Au2 and Au3 is less sure than the known error says. Those of linear gold(I) were 11 to 38% too small, and those of square-planar gold(III) up to 1.9 mm/s off, most of all where the measured one is near zero.", "At Rb and Ga, a coarser mesh of k-points may change the gradient by up to a quarter, or by 0.04 × 10²¹ V/m² where it is small.", "Where the asymmetry is near 1, Vzz's sign and axis say little."]}, "run_times": {"this_property": ["r²SCAN single point with electric field gradients (24 atoms, 378 k-points): 3.6 min on 16 vCPUs (Intel Xeon).", "r²SCAN single point with electric field gradients on a coarser k-mesh as a check (24 atoms, 168 k-points): 1.9 min on 4 vCPUs (Intel Xeon).", "r²SCAN single point (24 atoms, 168 k-points): 49 s on 16 vCPUs (AMD EPYC).", "Together these used 78 vCPU-minutes."]}}